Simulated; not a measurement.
{"formula": "Mg3SeS2", "space_group": "Immm", "property": "point defect", "of": {"defect": "interstitial H"}, "method": {"name": "r²SCAN supercell at one k-point, searched from several starting structures in PBEsol, corrected for its size, and set against HSE06's band edges", "program": "VASP 6.6.1, with our DFT code for the band edges and the permittivity, and pydefect 0.10.1 for the correction", "known_error": "This sort of defect wasn't checked systematically, but donors' levels deeper than 0.1 eV were 0.4 eV from measured ones on average, and anion vacancies' 0.6 eV; formation energies were 0.5 eV off for Schottky and Frenkel pairs, nearly all in halides, and a like calculation of neutral oxygen vacancies was 0.8 eV off."}, "notes": ["Charges from +1 to −1 were calculated, in a supercell of 54 atoms whose images lie 11.2 Å apart. There, at one mean-value k-point, away from Γ, VASP relaxed eleven defect structures with PBEsol, and then, with r²SCAN, the best at each charge that the defect held. A relaxation stops, often at its first step in the second functional, once it is predicted to gain under 4 meV more in the first or 8 meV in the second, and that gain is counted. One that runs out of steps may have up to 50 meV left. The size correction (after Kumagai and Oba) uses a static permittivity of 15.5 to 17.0 by axis.", "Aligned by the mean electrostatic potential, HSE06's valence-band top lies 0.37 eV below r²SCAN's, and its conduction-band bottom 0.08 eV below r²SCAN's, whose gap is 2.93 eV with the supercell's settings. Unless it is said below, a deep level stays put while those edges move, so its depth changes by that edge's shift.", "H₂ is taken as no richer than at 1000 K and 1 bar, and all else is at 0 K. Steam and hydrogen's other gaseous compounds are counted only as solids at 0 K, so in a crystal that hydrogen reduces easily the true formation energy is higher.", "Only its likeliest places were calculated, so a lower one may have been missed. Only the nearest neighbours are listed, so longer bonds may be left out. HSE06 often makes so wide a gap too narrow, by a few tenths of an eV or, in the widest, by over 2 eV, so levels may lie further from one edge or both than is given, and one just inside the true gap may be missed. The edges' error also passes into the formation energies of charged states, and of those with a shallow or localised carrier.", "The remaining notes are on the crystal's structure and ground state.", "The gap in r²SCAN is typically 20 to 30% too narrow, by our tests."], "caution": "Some of these results are doubtful; see the notes after them.", "structure": {"cell": {"a": 3.74, "b": 5.302, "c": 11.236}, "sites": [["Mg", "2a", 0, 0, 0], ["Mg", "4i", 0, 0, 0.3254], ["Se", "2d", 0.5, 0, 0.5], ["S", "4j", 0.5, 0, 0.1665]], "relaxed_in": "r²SCAN", "starting_structure": "a calculated one from the Alexandria database"}, "values": {"host_band_gap_eV": 3.22, "stable_charges": null, "transition_levels": [{"charges": "+1/0", "above_valence_band_eV": null, "below_conduction_band_eV": null}, {"charges": "0/-1", "above_valence_band_eV": null, "below_conduction_band_eV": null}], "formation_energy_with_fermi_level_at_valence_band_top_eV": {"+1": 0.5, "0": null, "-1": 5.48}, "formation_energy_with_fermi_level_in_mid_gap_eV": null, "growth_for_these_energies": {"favours_the_defect": "most", "chemical_potentials_from_elements_at_0_K_eV": {"H": -0.71}, "in_equilibrium_with": ["H₂ gas at 1000 K and 1 bar"]}, "unpaired_electrons": {"+1": 0, "0": 1, "-1": 0}}, "ground_state": {"method": "r²SCAN", "program": "our DFT code", "energy_above_hull_meV_per_atom": 15, "magnetic_order": "none"}, "notes_on_the_results": {"notes": ["The charges' crossing (+1/−1) lies 2.49 eV above the valence-band top.", "At a charge of +1, it has 1 S at 1.40 Å. At a charge of −1, it has 3 Mg at 1.83 to 2.20 Å. At a charge of 0 the defect has the localised electron. 32% of its orbital is on one S, with 26% on one H, 8% on one Mg and 7% on one Se nearby. The S's bond to H, of 1.40 Å, lengthens by 0.20 Å, and its 6 bonds to Mg, of 2.67 to 3.05 Å, change by between −0.32 and +0.26 Å. The S moves 0.37 Å relative to those neighbours.", "The following capture's numbers are only for information, and aren't settled, since the energy of one of its two charges isn't. At a charge of 0 the defect can capture a hole from the valence-band top, which frees 2.18 eV. The atoms then move, by 2.9 amu^½ Å in mass-weighted distance, and give 1.50 eV to phonons, so the emission peaks at 0.68 eV. Of that relaxation, 0.27 eV is the correction for the cell's size, mostly for the ions' polarisation beyond it. The motion and its forces are only those within the cell. By the forces that set off that motion, the phonons' mean energy is 150 meV, and so the Huang–Rhys factor is 10. That makes the band 1.12 eV wide at half its height in the cold, and 1.12 eV at 300 K. The two states' parabolas cross 0.08 eV up, which is the classical barrier to capture without light. Any error in HSE06's gap passes into these energies.", "At a charge of 0 the electron is loosely trapped. In our tests such ones came out up to 1.1 eV deeper than in HSE06, so that charge's energy and levels aren't settled. That charge may be the lowest in mid-gap, so the energy there isn't settled.", "These numbers aren't settled, and are only for information. The charges that came out stable are +1, 0 and −1. With the Fermi level at the valence-band top, the formation energy came out at 2.69 eV at a charge of 0. A localised carrier's energy is from an orbital of the distorted cell without it, and moves with its band edge from r²SCAN to HSE06. Counted from the valence-band top, the runs put the level (+1/0) at 2.18 eV and the level (0/−1) at 2.79 eV. In mid-gap the formation energy came out at 2.11 eV."]}, "run_times": {"this_property": ["Our DFT code, r²SCAN single point (6 atoms, 72 k-points): 7 s on 4 vCPUs (AMD EPYC).", "Our DFT code, HSE06 single point with band energies (6 atoms, 72 k-points, bands at 1 k-point): 22 s on 16 vCPUs (AMD EPYC).", "Our DFT code, r²SCAN single point with band energies (6 atoms, 243 k-points, bands at 4 k-points): 10 s on 4 vCPUs (AMD EPYC).", "Our DFT code, r²SCAN DFPT Γ-point phonons, permittivity and Born charges with their ground state (6 atoms, 135 k-points, further k-points of its own for the field's response): 13 s on 16 vCPUs (AMD EPYC).", "pydefect, finite-size charge corrections, 17 runs: 2 to 3 s each on 4 vCPUs, summing to 35 s.", "Its runs, timed or not, include those on the perfect crystal, and any on an element, but not those behind its hull of competing phases."]}}